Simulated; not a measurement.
{"formula": "Gd2SiO5", "space_group": "P2_1/c", "property": "band gap and magnetic moments under pressure", "method": {"name": "r²SCAN, from cells of slightly less and more volume with the shape and atoms relaxed, at 0 K", "program": "dft", "known_error": "In our tests of r²SCAN on nine mostly stiff crystals without moments, the gap's dE/d ln V was on average 1.0 eV from the measured one and its dE/dP 7 meV per GPa, though a soft crystal's error per GPa can be many times that, and those tests say nothing of a magnet's slopes."}, "notes": ["The remaining notes are on the crystal's structure and ground state.", "The gap in r²SCAN is typically 20 to 30% too narrow, by our tests.", "r²SCAN can choose the wrong magnetic order, or give one to a crystal that really has none."], "caution": "The crystal's structure or ground state is in some doubt; see the notes after the results.", "values": {"gap_slope_with_pressure_meV_per_GPa": null, "gap_slope_with_log_volume_eV": null, "least_direct_gap_slope_with_log_volume_eV": null, "log_moment_slope_with_log_volume": null, "hydrostatic_bulk_modulus_GPa": null}, "structure": {"cell": {"a": 9.137, "b": 7.047, "c": 6.748, "beta": 107.44}, "sites": [["Gd", "4e", 0.0257, 0.1246, 0.2338], ["Gd", "4e", 0.3858, 0.1464, 0.0831], ["Si", "4e", 0.2979, 0.5867, 0.039], ["O", "4e", 0.1152, 0.637, 0.9925], ["O", "4e", 0.1165, 0.1203, 0.9479], ["O", "4e", 0.2949, 0.0695, 0.356], ["O", "4e", 0.3666, 0.0427, 0.7452], ["O", "4e", 0.404, 0.7313, 0.5494]], "relaxed_in": "r²SCAN", "starting_structure": "a calculated one from the Materials Project"}, "ground_state": {"method": "r²SCAN", "program": "dft", "energy_above_hull_meV_per_atom": 0, "band_gap_eV": 4.76, "magnetic_order": "antiferromagnetic", "kind_of_order_is_decided_in_this_method": false}, "notes_on_the_results": {"notes": ["Under pressure the cell's shape doesn't follow smoothly, so the numbers that follow may be far off, and don't count as results. With 2% less and more volume (steps of 0.02 in ln V), and the shape and atoms relaxed, in the same magnetic order, the pressure changes by +2.87 and −2.42 GPa, which is a bulk modulus of 132 GPa. Each 1% of volume changes a by 0.26%, b by 0.59% and c by 0.18%, and the angles too. The r²SCAN gap changes by +82 meV when squeezed and by −77 meV when stretched, so dE/d ln V is −3.97 eV and dE/dP is 30.0 meV per GPa. The gap stays direct, so the least direct gap has nearly the same slope. The integral of the spin density's size, which is 1.76 μB per atom, changes by −0.03% when squeezed and by +0.04% when stretched, so d ln m/d ln V is 0.02.", "The remaining notes are on the crystal's structure and ground state.", "The magnetic order is undecided, since the lowest states are too close to rank with confidence.", "The gap depends on the order: in r²SCAN and on the same k-points, another state, with a net moment of 3.5 μB per formula unit, has a gap that is 0.08 eV narrower."]}, "run_times": {"this_property": ["r²SCAN relaxation in a fixed cell, 9 runs (32 atoms, 96 k-points, spin-polarised): from 2.8 min (3 steps) to 7.6 min (7 steps) on 16 vCPUs (AMD EPYC), summing to 50 min.", "r²SCAN single point with band energies, 3 runs (32 atoms, 96 k-points, spin-polarised): from 1.9 min (bands at 57 k-points) to 5.1 min (bands at 39 k-points) on 16 vCPUs (AMD EPYC), summing to 9.4 min.", "Together these used 16 vCPU-hours."]}}